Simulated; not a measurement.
{"fragment": "CH3NCH", "formula": "C2H4N", "face": "Pt(111)", "about": "Part of a network of reactions for the thermal atomic layer deposition of Pt on itself. The slab was cut from the crystal at rev-vdW-DF2's lattice (a = 3.954 Å), and is 6.8 Å thick, with its lowest 50% of atoms held. In rev-vdW-DF2's tests of this slab with Cl, CO and an adatom, a finer k-mesh than the energies' moved an energy of adsorption by up to 0.02 eV (1.5%), a wider cell (where the site was the same) by 0.03 eV (1.7%), and more held layers by 0.04 eV (2.7%), where the percentages are of those energies' mean size.", "method": "Plane-wave PAW DFT. rev-vdW-DF2 made the structures and vibrations, from starts that learned potentials proposed, and r²SCAN+rVV10, optB88-vdW and RPBE are single points on those structures. optB88-vdW is close kin to rev-vdW-DF2, so their agreement shows little, and RPBE has no dispersion, so it binds large fragments too weakly. A star marks what is adsorbed. Each fragment is alone in its cell on a clean face, where a film that grows is crowded and rough. Energies are electronic, with no zero-point energy unless they say so. The slab is Pt76, with its lowest 38 atoms held, in a cell of 1.29 nm² by 25 Å, with a dipole correction. Its k-mesh is 2×2 shifted for structures and 3×3 shifted for energies, which are extrapolated from a Gaussian smearing of 0.2 eV. Each energy had a search for lower electronic states. rev-vdW-DF2's also tested for a magnet, and the other methods have spin only where it found one. Free molecules and solids were relaxed in rev-vdW-DF2 too, in cells and meshes of their own, and each method has one cutoff for them and the slab. Atoms count as bonded within 1.22 times the sum of their covalent radii plus 0.1 Å, and hollows of different stacking aren't told apart. Wavenumbers are with the slab held still, so by the reduced mass the stretch of a bond to one of its atoms is too low, by up to about half where that atom is much the lighter.", "search": "The learned potential PET-MAD relaxed 112 starts, which were made by docking it at random sites. It then tried 64 changes to the lowest. Another learned potential relaxed 144 more starts. DFT relaxed 3 of the proposed structures.", "known_errors": ["Against 9 binding energies of H, O and small molecules on Ru, Rh and Ir, derived from measurements, the mean absolute error was 0.33 eV (29% of the mean size) in rev-vdW-DF2, 0.49 (43%) in r²SCAN+rVV10, 0.33 (29%) in optB88-vdW and 0.29 (25%) in RPBE. In rev-vdW-DF2, all of them were too strong. RPBE's error is mostly that of NH₃ and two alkanes, which it binds too weakly or not at all. In rev-vdW-DF2, 7 differences between them of over 0.2 eV (0.61 on average) were 25% off, and 100% had the right sign. So rev-vdW-DF2 missed our pass mark (0.2 eV and 25%, with differences under 50% off and 85% right in sign). Trends between faces are barely tested. No measured case had a halogen, a precursor or a large ligand, or was on Mo or a compound.", "A random 75 early fragments were searched again, about three times as hard and from another seed. In rev-vdW-DF2 that found a state over 0.1 eV lower (3% of a mean formation energy) in 6 of them, by at most 0.8 eV. The larger ones among them had had about 50 to 65 starts on PET-MAD, where later ones have 112."], "formation_energy_eV": {"reaction": "2 CH4(g) + NH3(g) → CH3NCH* + 3.5 H2(g)", "rev-vdW-DF2": 1.65, "r²SCAN+rVV10": 1.77, "optB88-vdW": 1.63, "RPBE": 2.76, "range": "1.13 eV, 58% of their mean size (0.14 eV without RPBE)", "signs": "agree"}, "in_rev-vdW-DF2": {"bonded": "C to 1 Pt; N to 1 Pt", "bonds_to_the_slab_Å": {"C1–Pt(s)": [1.96], "N3–Pt(s)": [2.04]}, "own_bonds_Å": {"C1–H2": 1.1, "C1–N3": 1.29, "N3–C4": 1.46, "C4–H5": 1.1, "C4–H6": 1.1, "C4–H7": 1.1}, "bader_charge_e": 0.04, "bader_charges_e": {"C1": 0.58, "H2": 0.09, "N3": -1.1, "C4": 0.34, "H5": 0.05, "H6": 0.05, "H7": 0.03}, "work_function_eV": {"clean": 5.95, "with_it": 5.04}, "d_band_centre_of_the_bonded_atoms_when_clean_eV": -2.18, "largest_move_of_a_slab_atom_Å": 0.16, "wavenumbers_cm-1": "62 152 167 204 290 312 418 679 805 975 1087 1092 1195 1377 1409 1434 1555 2936 2980 3016 3021", "poses_and_their_eV_above_it_on_the_structures_mesh": [["C to 1 Pt; N to 1 Pt", 0.0], ["C to 2 Pt; N to 1 Pt", 0.1]], "structure_Å": "C1 0.00 0.00 1.94; H2 -0.50 -0.32 2.87; N3 1.04 0.75 1.99; C4 1.67 1.28 3.19; H5 2.72 0.95 3.21; H6 1.65 2.37 3.16; H7 1.14 0.91 4.08; Pt(s) -0.61 -0.54 0.15; Pt(s) 1.70 1.14 0.09"}, "run_times": ["a search for a fragment's poses with the learned potential PET-MAD (83 atoms): 546 s on 16 vCPUs (AMD EPYC).", "relaxations with a learned potential, and not DFT (83 atoms): 22 s on one shared H100.", "rev-vdW-DF2 relaxation of a slab, 4 runs (76 to 83 atoms): 85 to 511 s each on 16 vCPUs (AMD EPYC, Intel Xeon).", "rev-vdW-DF2 single point on a slab, with a search for lower electronic states, 4 runs (76 to 83 atoms): 26 to 1,190 s each on 16 vCPUs (AMD EPYC, Intel Xeon).", "r²SCAN+rVV10 single point on a slab, with a search for lower electronic states, 2 runs (76 to 83 atoms): 201 to 307 s each on 16 vCPUs (AMD EPYC).", "optB88-vdW single point on a slab, with a search for lower electronic states, 2 runs (76 to 83 atoms): 106 to 196 s each on 16 vCPUs (AMD EPYC, Intel Xeon).", "RPBE single point on a slab, with a search for lower electronic states, 2 runs (76 to 83 atoms): 88 to 89 s each on 16 vCPUs (Intel Xeon).", "rev-vdW-DF2 force constants of an adsorbate by finite differences in the DFT code, 2 runs (83 atoms): 405 to 571 s each on 16 vCPUs (AMD EPYC)."]}